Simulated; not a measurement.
{"formula": "BaMg2(PO4)2", "space_group": "R-3", "property": "band gap", "method": {"name": "HSE06, without phonons or spin–orbit coupling, but for the values that name the coupling", "program": "dft"}, "structure": {"cell": {"a": 4.85, "c": 23.14}, "sites": [["Ba", "3a", 0, 0, 0], ["Mg", "6c", 0, 0, 0.1704], ["P", "6c", 0, 0, 0.4267], ["O", "6c", 0, 0, 0.3613], ["O", "18f", 0.0117, 0.3087, 0.551]], "relaxed_in": "r²SCAN", "starting_structure": "a calculated one from the Open Quantum Materials Database"}, "values": {"band_gap_eV": 7.48, "gap_type": "direct", "valence_top_at": "Γ", "conduction_bottom_at": "Γ", "least_direct_gap_eV": 7.48, "band_gap_with_spin_orbit_eV": 7.46}, "ground_state": {"method": "r²SCAN", "program": "dft", "energy_above_hull_meV_per_atom": 0, "band_gap_eV": 6.41, "magnetic_order": "none"}, "notes_on_the_results": {"notes": ["The gap with spin–orbit coupling is HSE06's, less the 0.02 eV that the coupling takes from the gap in r²SCAN on this structure."], "on_the_method": {"known_error": "In our tests on 19 crystals other than halides to which it gave over 6 eV, HSE06 missed the measured gap, mostly an edge of absorption, by 0.65 eV on average, and was usually too narrow."}}, "run_times": {"this_property": ["HSE06 single point (13 atoms, 32 k-points): 5 s on 16 vCPUs (AMD EPYC).", "r²SCAN+SOC single point with band energies (13 atoms, 64 k-points, with a search for the band edges over many further k-points): 10 s on 16 vCPUs (AMD EPYC).", "Together these used 4.0 vCPU-minutes.", "Of these, the runs added for a study of the band edges with spin–orbit coupling (methods run: r²SCAN+SOC) used 2.7 vCPU-minutes.", "A calculation may also rest on runs that weren't added for it."]}}